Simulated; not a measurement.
{"formula": "Sr2CaMg3Sn4", "space_group": "P-4m2", "property": "orbital make-up of the electronic states", "method": {"name": "r²SCAN, with Löwdin's projections of the states", "program": "our DFT code", "known_error": "In our tests on 61 crystals, our DFT code and VASP agreed within 0.05 eV on a centre and 1 point on a share nine times in ten, but another choice of orbitals often changes a share by 10 to 60% of itself, and typically moves a centre by 0.1 eV, or by 0.3 for an early metal's d and 0.7 for a metal's p."}, "notes": ["Our DFT code projects the states on free atoms' orbitals, made orthogonal by Löwdin's method, and our own script averages over energy, so counts and shares are approximate.", "A shell's centre is the mean energy of the middle 80% of its filled states, over all its element's atoms, and its marks are the means around their 10% and 90% points. Its count includes its share of the bonds, so a formally empty shell has one too.", "Energies are from the Fermi level, and states are counted down to −17 eV. A shell may have gaps between its marks, so its centre is a mean and needn't be a level. Weight in a distant band can pull a mark far out, and the centre too.", "Densities of states are of both spins, and are converged to about 5%, except beside narrow peaks and in dips. Those at the Fermi level are averaged over about 0.1 eV, so beside a steep edge they take in its tail.", "The rest of the states lies in shells that aren't named, such as most elements' outer s, or in no orbital, as between the atoms. Most metals' empty p shells aren't projected on, so their neighbours' counts and shares take in part of that weight.", "The empty d shells of Sr and Ca are projected on for the shares, and not for the counts.", "The d shells of Sr and Ca are wide enough to take in part of the neighbours' states, so their weight at the Fermi level can be too high.", "These states are calculated without spin–orbit coupling, which would split Sn 5p."], "caution": "Some of these results are doubtful; see the notes after them.", "values": {"filled_shells": {"Sn 5s": {"electrons_per_atom": 1.7, "centre_eV": -7.03, "lower_mark_eV": -8.6, "upper_mark_eV": -3.7}, "Sn 5p": {"electrons_per_atom": 4.0, "centre_eV": -1.77, "lower_mark_eV": -4.0, "upper_mark_eV": -0.5}}, "states_at_the_fermi_level_per_eV_per_atom": 0.29, "mean_states_per_eV_per_atom_in_ranges_from_the_fermi_level": {"−1.5 to 0 eV": 0.6, "−0.3 to 0 eV": 0.29, "0 to 0.3 eV": 0.15, "0 to 1.5 eV": 0.29}, "shares_at_the_fermi_level_percent": {"Sn 5p": 66, "Sr 4d": 18, "Ca 3d": 6, "Sn 5s": 5, "the rest": 5}, "states_at_the_fermi_level_per_eV_per_atom_of_its_element": {"Sr 4d": 0.25, "Ca 3d": 0.17, "Sn 5s": 0.037, "Sn 5p": 0.48}}, "structure": {"cell": {"a": 4.88, "c": 12.452}, "sites": [["Sr", "2g", 0, 0.5, 0.2626], ["Ca", "1a", 0, 0, 0], ["Mg", "1b", 0.5, 0.5, 0], ["Mg", "2g", 0, 0.5, 0.6326], ["Sn", "1c", 0.5, 0.5, 0.5], ["Sn", "1d", 0, 0, 0.5], ["Sn", "2g", 0, 0.5, 0.8526]], "relaxed_in": "r²SCAN", "starting_structure": "a calculated one from the Alexandria database"}, "ground_state": {"method": "r²SCAN", "program": "our DFT code", "energy_above_hull_meV_per_atom": 93, "magnetic_order": "none"}, "notes_on_the_results": {"notes": ["Averaged over about 0.1 eV, the curve that gives the ranges' means has 0.171 at its own Fermi level, so the figures at the Fermi level depend much on how the states are smeared and sampled.", "Within 1.5 eV of the Fermi level the density of states, per eV and atom and averaged over about 0.1 eV, is highest (0.81) at −0.90 eV. It stays above half of that from −2.33 to −0.23 eV, which reaches beyond those 1.5 eV. Within 1.5 eV of the Fermi level it is lowest (0.12) at +0.45 eV."]}, "run_times": {"this_property": ["Our DFT code, r²SCAN single point with density of states, 2 runs (10 atoms, 147 k-points, 1,176-point k-mesh for the density of states): 30 to 46 s each on 16 vCPUs.", "Of these, the runs added for the analysis of the shells (methods run: r²SCAN) used 12 vCPU-minutes.", "Of these, the runs added for the analysis of the Fermi level (methods run: r²SCAN) used 8.0 vCPU-minutes.", "A calculation may also rest on runs that weren't added for it."]}}